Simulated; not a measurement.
{"formula": "Cs3RbCr2O8", "space_group": "P-3m1", "property": "electric field gradients and quadrupole couplings", "method": {"name": "r²SCAN", "program": "dft", "known_error": "In our tests on 74 crystals, 83 quadrupole couplings of various elements lay typically 10% from the measured ones, and within 25% four times in five, though small ones can be far off."}, "notes": ["The gradients are for atoms at rest. Vzz is the tensor's principal value of largest size. A coupling is the size of eQVzz/h, for the isotope's tabulated quadrupole moment Q (Stone, IAEA, INDC(NDS)-0833, 2021). A site's number counts its element's sites in the structure's order.", "The remaining notes are on the crystal's structure and ground state.", "In a chromate or an alkali metal's vanadate, the gap in r²SCAN can be too wide, as four were by 15 to 23% in our tests."], "values": {"sites": {"Cs1": {"Vzz_1e21_V_per_m2": -5.26, "asymmetry": 0.0, "isotope": "133Cs", "quadrupole_coupling_size_MHz": 0.436, "highest_NQR_line_MHz": 0.093}, "Cs2": {"Vzz_1e21_V_per_m2": 0.04, "asymmetry": 0.0, "isotope": "133Cs", "quadrupole_coupling_size_MHz": 0.0033, "highest_NQR_line_MHz": 0.0007}, "Rb": {"Vzz_1e21_V_per_m2": -4.39, "asymmetry": 0.0, "Vzz_axis": "along c", "isotope": "87Rb", "quadrupole_coupling_size_MHz": 14.2, "highest_NQR_line_MHz": 7.08}, "Cr": {"Vzz_1e21_V_per_m2": -1.02, "asymmetry": 0.0, "isotope": "53Cr", "quadrupole_coupling_size_MHz": 3.69, "highest_NQR_line_MHz": 1.85}, "O1": {"Vzz_1e21_V_per_m2": 2.56, "asymmetry": 0.0, "isotope": "17O", "quadrupole_coupling_size_MHz": 1.58, "highest_NQR_line_MHz": 0.475}, "O2": {"Vzz_1e21_V_per_m2": 3.14, "asymmetry": 0.42, "isotope": "17O", "quadrupole_coupling_size_MHz": 1.95, "highest_NQR_line_MHz": 0.565}}}, "structure": {"cell": {"a": 6.377, "c": 8.373}, "sites": [["Cs", "1a", 0, 0, 0], ["Cs", "2d", "1/3", "2/3", 0.3257], ["Rb", "1b", 0, 0, 0.5], ["Cr", "2d", "1/3", "2/3", 0.7823], ["O", "2d", "1/3", "2/3", 0.9761], ["O", "6i", 0.1931, 0.8069, 0.7144]], "relaxed_in": "r²SCAN", "starting_structure": "a calculated one from the Alexandria database"}, "ground_state": {"method": "r²SCAN", "program": "dft", "energy_above_hull_meV_per_atom": 16, "magnetic_order": "none"}, "run_times": {"this_property": ["r²SCAN single point with electric field gradients (14 atoms, 144 k-points): 18 s on 4 vCPUs (Intel Xeon)."]}}